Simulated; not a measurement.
{"formula": "PdF2", "space_group": "P2_1/c", "property": "band gap", "method": {"name": "HSE06, without phonons or spin–orbit coupling, but for the values that name the coupling", "program": "dft", "known_error": "We have no test on such crystals, and in our tests on nine compounds of Pd, Pt or Ir without moments, none an oxide, fluoride or chloride, HSE06 missed the measured gap by 0.3 eV on average, either way."}, "notes": ["If this gap lies between the filled and the empty d levels of Pd, excitations within that shell can absorb light far below it.", "Coordinates of k are in the reciprocal axes of the conventional cell."], "caution": "The crystal's structure or ground state is in some doubt; see the notes after the results.", "values": {"band_gap_eV": 2.85, "gap_type": "indirect", "valence_top_at": "Γ", "conduction_bottom_at": "zone-boundary point k = (0.5, 0, 0)", "least_direct_gap_eV": 2.91, "least_direct_gap_at": "Γ", "band_gap_with_spin_orbit_eV": 2.8}, "structure": {"cell": {"a": 4.305, "b": 8.613, "c": 5.325, "beta": 113.16}, "sites": [["Pd", "4e", 0.2626, 0.13, -0.0116], ["F", "4e", -0.0313, 0.7053, 0.278], ["F", "4e", 0.4917, 0.043, 0.7579]], "relaxed_in": "r²SCAN", "starting_structure": "a calculated one from the Open Quantum Materials Database"}, "ground_state": {"method": "r²SCAN", "program": "dft", "energy_above_hull_meV_per_atom": 113, "band_gap_eV": 1.0, "magnetic_order": "none"}, "notes_on_the_results": {"notes": ["The gap with spin–orbit coupling is HSE06's, less the 0.05 eV that the coupling takes from the gap in r²SCAN on this structure.", "The remaining notes are on the crystal's structure and ground state.", "The crystal's relaxation moved far from the starting structure.", "The crystal lies 113 meV per atom above another structure of this formula, a measured one (COD 1008246) in space group Pa-3.", "Another structure of this formula, a measured one (COD 2310524) in space group P4_2/mnm, lies 111 meV per atom below the crystal."]}, "run_times": {"this_property": ["HSE06 single point with band energies (12 atoms, 90 k-points, bands at 7 k-points): 30 s on 16 vCPUs (Intel Xeon).", "r²SCAN+SOC single point with band energies (12 atoms, 60 k-points, with a search for the band edges over many further k-points): 10 s on 16 vCPUs (Intel Xeon).", "Together these used 11 vCPU-minutes.", "Of these, the runs added for a study of the band edges with spin–orbit coupling (methods run: r²SCAN+SOC) used 2.7 vCPU-minutes.", "A calculation may also rest on runs that weren't added for it."]}}